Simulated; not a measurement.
{"formula": "Zr2TiAu", "space_group": "Ama2", "property": "relaxed structure and formation energy", "method": {"name": "r²SCAN", "program": "our DFT code", "known_error": "On alloys and other crystals with few anions or none in our tests, it missed measured formation enthalpies by 0.05 eV per atom and volumes by 1.5% on average. Its competing phases and elements may have used any of our builds. Put on one zero, their energies agreed within 0.13 meV per atom in nine of ten, but about one magnetic run in fifty ended in another state."}, "notes": ["A learned potential took the relaxation's first steps, and DFT finished it. No distortion of lower symmetry was looked for, except any that an order of spins or orbitals brings, so the crystal may be unstable against one.", "The values with spin–orbit coupling rest on a further run, with no atom moved and the spins started along c. All the others leave it out. In our tests on six compounds, our DFT code and VASP differed by 0.01 eV per atom on average in the coupling's effect on the formation energy.", "The hull is built from a list of measured and predicted phases of these elements, in the same method. Most of those were relaxed by a learned potential and then loosely by DFT, which in a few left the potential's cell as it was.", "In our tests the cohesive energies of 22 transition metals missed by 0.4 eV per atom on average, and a compound carries its elements' errors in proportion.", "The states at the Fermi level are averaged over about 0.1 eV.", "A label such as Zr1 counts that element's sites, in the structure's order.", "The formation energy is relative to ω-Zr (lower in r²SCAN than its usual form), ω-Ti (lower in r²SCAN than its usual form) and fcc Au.", "Our list of phases has no other structure of this formula, so none was compared.", "r²SCAN can give a metal moments that are too large, or that the real one lacks, and can choose the wrong order."], "structure": {"cell": {"a": 5.393, "b": 7.634, "c": 7.588}, "sites": [["Zr", "4a", 0, 0, 0], ["Zr", "4b", 0.25, 0.1254, 0.3874], ["Ti", "4b", 0.25, 0.3771, 0.1354], ["Au", "4b", 0.25, 0.2519, 0.7573]], "relaxed_in": "r²SCAN", "before_relaxation": {"source": "a calculated one from the Open Quantum Materials Database", "space_group": "Ama2", "cell": {"a": 5.411, "b": 7.602, "c": 7.586}, "sites": [["Zr", "4a", 0, 0, 0], ["Zr", "4b", 0.25, 0.1254, 0.3832], ["Ti", "4b", 0.25, 0.3775, 0.1313], ["Au", "4b", 0.25, 0.2481, 0.7545]]}}, "values": {"formation_energy_eV_per_atom": -0.351, "energy_above_hull_meV_per_atom": 28, "cohesive_energy_eV_per_atom": 5.22, "band_gap_eV": 0.0, "states_at_fermi_level_per_eV_per_atom": 0.9, "unenhanced_sommerfeld_coefficient_mJ_per_K2_per_mol_of_atoms": 2.11, "density_g_per_cm3": 9.08, "volume_Å3_per_atom": 19.53, "magnetic_order": "antiferromagnetic", "kind_of_order_is_decided_in_this_method": true, "net_moment_μB_per_formula_unit": 0.0, "formation_energy_with_spin_orbit_eV_per_atom": -0.383, "band_gap_with_spin_orbit_eV": 0.0, "states_at_fermi_level_with_spin_orbit_per_eV_per_atom": 0.89, "dimensions_of_bonding": 3, "is_polar": true, "nearest_neighbours_Å": {"Zr–Ti": 2.67, "Zr–Zr": 2.7, "Zr–Au": 2.97}, "neighbours": {"Zr1": "6 Zr (2 at 2.70, 2 at 3.27 and 2 at 3.37 Å), 4 Au (2 at 2.98 and 2 at 3.04 Å) and 4 Ti (2 at 3.22 and 2 at 3.34 Å)", "Zr2": "4 Ti (1 at 2.67, 1 at 2.71 and 2 at 3.29 Å), 4 Au (1 at 2.97 and 3 at 3.02 Å) and 6 Zr (2 at 3.27, 2 at 3.31 and 2 at 3.37 Å)", "Ti": "8 Zr (2 at 2.67 to 2.71 and 6 at 3.22 to 3.34 Å), 4 Au (1 at 3.01 and 3 at 3.02 Å) and 2 Ti at 3.28 Å", "Au": "8 Zr at 2.97 to 3.04 Å and 4 Ti (1 at 3.01 and 3 at 3.02 Å) [icosahedron]"}, "lowest_mixture_of_other_formulas": [{"formula": "Zr3Au", "space_group": "Pm-3n", "share_of_atoms": 0.667, "formation_energy_eV_per_atom": -0.375, "structure_is_from": "the Materials Project"}, {"formula": "Ti3Au", "space_group": "Pm-3n", "share_of_atoms": 0.333, "formation_energy_eV_per_atom": -0.387, "structure_is_from": "the Materials Project"}], "energy_above_that_mixture_meV_per_atom": 28}, "run_times": {"relaxation_and_ground_state": ["The learned potential PET-MAD, first guess at the structure, which DFT may not use (8 atoms): 16 s on 4 vCPUs (Intel Xeon).", "Our DFT code, r²SCAN single point, 10 runs (8 atoms): from 11 s (256 k-points, light settings) to 31 s (200 k-points, spin-polarised, light settings) on 4 vCPUs (AMD EPYC), summing to 3.5 min.", "Our DFT code, r²SCAN single point, 5 runs (spin-polarised): from 15 s (8 atoms, 200 k-points, light settings) to 59 s (16 atoms, 300 k-points) on 16 vCPUs (AMD EPYC), summing to 2.5 min.", "Our DFT code, r²SCAN relaxation, 3 runs: from 11 s (8 atoms, 250 k-points, 4 steps) to 48 s (16 atoms, 128 k-points, spin-polarised, 4 steps) on 16 vCPUs (AMD EPYC), summing to 73 s.", "Our DFT code, r²SCAN single point with band energies (16 atoms, 300 k-points, bands at 145 k-points, spin-polarised): 59 s on 16 vCPUs (AMD EPYC).", "Our DFT code, r²SCAN single point with density of states (16 atoms, 64 k-points, 512-point k-mesh for the density of states, spin-polarised): 41 s on 16 vCPUs (AMD EPYC).", "Our DFT code, r²SCAN+SOC single point with density of states (16 atoms, 64 k-points, 512-point k-mesh for the density of states): 1.9 min on 16 vCPUs (AMD EPYC).", "Together these used 2.2 vCPU-hours."]}}